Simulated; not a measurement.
{"material": "amorphous Hf₈₀Al₁₅Zr₅ oxynitride with 27% N", "nominal_atomic_percent": {"Al": 5.56, "Hf": 29.67, "N": 16.99, "O": 45.92, "Zr": 1.85}, "how_its_cells_were_made": "The learned potential PET-MAD-S 1.6 cooled 6 melts of about 102 atoms (starting temperature 4400 to 4500 K) at 96 to 99 K/ps, with its pressure corrected to DFT's, to 45% of their starting temperature, and then to 300 K in a few ps. VASP, in r²SCAN+rVV10 without spin, then relaxed each glass's atoms and volume at 0 K. Springs kept the hot anions from pairing. So fast a quench leaves more disorder than a real glass has, and the composition may really crystallise or unmix.", "cell": "Number 2 of 6. One cell's values scatter about the glass's.", "atoms_in_the_cell": {"Al": 6, "Hf": 31, "N": 18, "O": 48, "Zr": 2}, "structure": {"method": "A learned potential's quench, last relaxed in r²SCAN+rVV10 by our DFT code.", "cubic_cell_side_angstrom": 10.834, "positions_angstrom": {"Al": [[4.03, 8.11, 3.3], [0.73, 2.26, 8.58], [0.26, 2.84, 3.13], [3.69, 2.48, 1.3], [7.98, 9.3, 6.49], [2.04, 7.26, 5.53]], "Hf": [[6.1, 6.82, 7.95], [6.06, 2.3, 9.62], [0.99, 5.86, 3.26], [6.7, 3.78, 5.63], [0.11, 9.75, 6.95], [6.46, 2.84, 2.46], [9.96, 10.0, 9.99], [0.66, 6.75, 8.68], [5.85, 7.18, 0.98], [6.22, 9.97, 9.05], [5.6, 10.79, 4.32], [3.72, 1.79, 7.39], [1.89, 8.06, 0.83], [3.81, 4.86, 6.94], [8.66, 7.23, 10.24], [10.18, 8.6, 3.8], [2.71, 10.28, 5.21], [6.33, 6.78, 4.58], [4.67, 10.35, 1.27], [8.53, 1.12, 4.64], [3.34, 8.59, 7.98], [2.27, 0.09, 9.7], [0.43, 3.9, 5.84], [7.82, 10.53, 1.63], [1.59, 0.14, 2.24], [0.78, 4.56, 0.12], [9.29, 6.5, 5.87], [8.88, 1.29, 7.82], [3.06, 2.73, 4.52], [3.88, 4.5, 10.16], [9.3, 2.51, 0.65]], "N": [[1.56, 3.93, 3.85], [3.6, 10.0, 3.27], [5.58, 5.67, 6.18], [10.7, 3.03, 10.06], [5.99, 0.58, 2.4], [4.63, 3.55, 8.49], [7.29, 10.45, 5.29], [10.08, 8.27, 8.92], [2.53, 10.51, 7.47], [2.14, 2.89, 6.54], [8.03, 2.74, 9.32], [10.14, 5.77, 10.04], [8.08, 10.24, 8.24], [0.1, 0.46, 8.66], [9.59, 8.58, 5.95], [5.21, 3.1, 0.45], [7.0, 4.65, 3.78], [3.01, 0.79, 0.88]], "O": [[5.48, 8.6, 4.35], [2.18, 5.55, 6.02], [0.19, 1.58, 1.89], [1.4, 7.92, 7.15], [10.01, 5.09, 4.45], [4.3, 2.8, 2.94], [8.86, 8.96, 0.55], [10.19, 6.9, 2.47], [4.14, 0.89, 5.51], [1.61, 6.2, 1.29], [0.97, 9.98, 0.16], [7.71, 6.5, 1.15], [10.45, 4.14, 1.94], [7.36, 7.56, 6.52], [1.99, 5.14, 9.38], [4.02, 6.55, 8.08], [3.33, 8.45, 5.83], [4.64, 3.3, 5.8], [2.64, 7.05, 3.76], [3.78, 8.28, 1.34], [8.3, 1.69, 2.47], [8.28, 7.07, 4.08], [10.61, 5.55, 7.22], [9.8, 0.44, 6.19], [8.9, 0.63, 0.16], [10.33, 2.96, 7.47], [10.2, 2.51, 4.6], [0.41, 7.09, 4.83], [5.34, 8.76, 7.66], [0.83, 9.74, 4.97], [7.91, 2.24, 6.4], [2.56, 3.7, 0.74], [1.92, 1.16, 3.95], [5.38, 0.91, 8.24], [6.67, 8.06, 9.81], [2.08, 7.95, 9.66], [3.98, 9.78, 9.78], [6.58, 2.06, 4.39], [0.95, 9.02, 2.42], [6.21, 0.38, 10.66], [7.91, 3.85, 1.31], [7.66, 5.9, 8.96], [4.92, 6.07, 10.5], [6.31, 9.06, 1.45], [9.1, 10.19, 3.2], [5.21, 6.69, 2.82], [2.44, 1.97, 9.11], [8.22, 4.85, 6.64]], "Zr": [[8.67, 5.37, 2.64], [9.09, 4.42, 8.62]]}}, "density": {"method": "The volume that VASP's r²SCAN+rVV10 gave after the learned potential's quench.", "known_error": "It was 4% from the measured density (root mean square) in 45 oxide glasses and dense films.", "g_per_cm3": 9.01}, "thermal_conductivity": {"method": "Calculated by the harmonic theory of Allen and Feldman, in r²SCAN+rVV10 without spin, by our plane-wave PAW DFT code. That relaxed the cell's atoms again at its volume, to 0.003 eV/Å, and found its force constants by perturbation theory, at 500 eV and Γ. They were interpolated to 4×4×4 wavevectors, with the long-ranged forces of the Born charges. A mode's diffusivity sums its couplings to the others by the heat flux, and we gave that sum's delta function a Gaussian's standard deviation of 1.1 meV, which is four spacings of the lower half of the modes. The modes have Bose–Einstein statistics, and the structure is frozen at every temperature. Anharmonicity, the long free paths of sound waves, any electrons' heat and a film's interfaces are left out.", "known_error": "It usually reads low, and it failed its check on films. For about 55 bulk oxide glasses at room temperature, it gave a median 0.8 of the measured value, and 0.65 to 1.1 for eight in ten. About a quarter of those were measured as diffusivities, which we multiplied by our own heat capacities. For 19 oxide and nitride films the median was 0.8 too, but that range was 0.5 to 1.6, and it predicted the changes between one laboratory's films no better than assuming none. In–Zn and In–Ga–Zn oxides read 0.45 to 0.75, and no oxide of Hf or Zr could be checked. Other temperatures are nearly unchecked, and the cold values can be much lower still, as Si₃N₄'s was at 100 K.", "at_300_k_w_per_m_k": 0.853, "along_x_y_and_z_at_300_k_w_per_m_k": [0.842, 0.879, 0.838], "by_temperature_w_per_m_k": {"100 K": 0.402, "150 K": 0.561, "200 K": 0.688, "250 K": 0.784, "300 K": 0.853, "400 K": 0.941, "500 K": 0.991, "600 K": 1.02}}, "dielectric_response": {"method": "Perturbation theory in r²SCAN+rVV10 by our DFT code, on a shifted 2×2×2 mesh, with the ions' part from the harmonic modes at Γ. One soft mode can dominate that part in a cell.", "known_error": "These weren't themselves checked against measurements. In 356 oxide cells both constants were a median 2% above those of a method in VASP, whose static constant erred by about 25% against measured oxides. That one was 1.6 to 1.8 times too high for five of nine films with much La or Zr, and only 0.4 to 0.6 of the four highest measured constants, those of Nb₂O₅, SrTa₂O₆, LaLuO₃ and a bismuth borate.", "electronic_dielectric_constant": 5.16, "static_dielectric_constant": 26.6, "mean_born_charges_e": {"Al": 2.93, "Hf": 4.92, "N": -3.13, "O": -2.58, "Zr": 5.03}}, "run_times": ["r²SCAN+rVV10 relaxation, perturbation theory with a field and Allen–Feldman sums in our DFT code (105 atoms): 875 s on 16 vCPUs (AMD EPYC)."]}